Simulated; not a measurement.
{"formula": "KLa2PtO5", "space_group": "P4/mbm", "property": "refractive index and optical absorption", "method": {"name": "r²SCAN by independent particles, moved to HSE06's gap, without excitons, local fields, phonons or spin–orbit coupling", "program": "dft", "known_error": "Our tests don't cover a spectrum that fails its checks."}, "notes": ["The remaining notes are on the crystal's structure and ground state.", "The ground state's band edges weren't searched for again with spin–orbit coupling, so its gap with that may be too wide. The ground state's two gaps alone don't show whether spin–orbit coupling has inverted the bands.", "The magnetic orders were compared without spin–orbit coupling, which is strong on Pt, and can change which is lowest.", "r²SCAN can choose the wrong magnetic order, or give one to a crystal that really has none."], "caution": "Some of these results are doubtful; see the notes after them.", "values": {"refractive_index_at_589_nm": null, "onset_of_direct_absorption_at_1_per_μm_eV": null}, "structure": {"cell": {"a": 6.983, "c": 5.83}, "sites": [["K", "2a", 0, 0, 0], ["La", "4h", 0.1812, 0.6812, 0.5], ["Pt", "2d", 0, 0.5, 0], ["O", "2b", 0, 0, 0.5], ["O", "8k", 0.3667, 0.8667, 0.2473]], "relaxed_in": "r²SCAN", "starting_structure": "a calculated one from the Alexandria database"}, "ground_state": {"method": "r²SCAN", "program": "dft", "energy_above_hull_meV_per_atom": 28, "magnetic_order": "antiferromagnetic"}, "notes_on_the_results": {"notes": ["The unshifted direct gap is under 0.15 eV. The dipoles grow as one over that gap, and a shift doesn't shrink them, so the absorption near the edge can be far too high. So none of the figures in these notes is given as a value.", "Optical spectrum by independent particles, in the DFT code with r²SCAN, without excitons, local fields, phonons or spin–orbit coupling. Every transition is moved up by 1.18 eV, which makes the least direct gap 1.31 eV, as in HSE06. The band gap in HSE06 is 1.29 eV, and without phonons nothing is absorbed between the two.", "The transition across r²SCAN's least direct gap is forbidden or nearly so: its Kane energy 2|p|²/m is under 0.01 eV. No transition at that point up to 3.0 eV higher has a mean Kane energy of 1 eV.", "Averaged over polarisations, absorption reaches 1 per μm (10⁴ cm⁻¹) at 1.36 eV, which is 0.07 eV above the band gap of 1.29 eV, and 10 per μm at 1.42 eV. At 589 nm (2.10 eV) it is 12 per μm.", "The polarisations' onsets lie close together: their spread, from where one reaches 1 per μm to where all do, is 0.01 eV.", "Up to 8 eV, the mean ε₂, smoothed by 0.1 eV, has 7 peaks, of which the lowest in energy and the most prominent are 2.7 at 1.5 eV, 3.6 at 2.2 eV, 3.0 at 3.2 eV and 6.5 at 7.2 eV.", "With the ions held, the mean permittivity is 5.35 in the static limit, for a long-wave index of 2.31 and a birefringence of 0.322. At 589 nm the mean refractive index is 3.45 (2.37 across c and 4.96 along c), with a birefringence of 2.589. That photon's energy lies above the direct gap, so the index there is the real part of a complex one, and can change fast with the wavelength. The mean index doesn't rise from 656 nm to 486, where it is 2.41 and 2.20, so it has no Abbe number.", "Sunlight (AM1.5G) offers 36.2 mA/cm² above the band gap of 1.29 eV, of which a film 500 nm thick on a mirror, with no reflection at its front, absorbs 27.9. With only the radiative loss of a perfect absorber with that gap, the film's efficiency would be 25.3%.", "The shift exceeds the gap that it corrects, so the strength of the absorption near the edge is uncertain. In a magnet one shift for all transitions is crude, and those within an ion's own shell, which colour many such crystals, are missing. If p, d or f levels of Pt form a band edge, spin–orbit coupling mixes them, which can brighten a weak or forbidden transition, though not one that parity forbids. r²SCAN misplaces the f levels of La, so the transitions from or to them are unreliable.", "HSE06 can hold up moments and open a false gap in a compound of a 4d or 5d metal that is really a metal, as many ruthenates and molybdates are.", "The remaining notes are on the crystal's structure and ground state.", "Without a U, the gap in r²SCAN of a compound with moments on an open d shell can be several times too narrow.", "Spin–orbit coupling takes the ground state's largest spin moment from 0.39 to 0.20 μB."]}, "run_times": {"this_property": ["HSE06 single point with band energies (36 atoms, 18 k-points, bands at 5 k-points, spin-polarised): 60 s on 32 vCPUs (Intel Xeon).", "r²SCAN single point with independent-particle optics (36 atoms, 150 k-points, 75-point k-mesh for the optics, 391 bands, k·p interpolation between the k-points, spin-polarised): 3.2 min on 16 vCPUs (Intel Xeon).", "r²SCAN single point with independent-particle optics (36 atoms, 150 k-points, 1 k-point for the optics, 158 empty bands, spin-polarised): 71 s on 16 vCPUs (Intel Xeon).", "Together these used 1.7 vCPU-hours."]}}